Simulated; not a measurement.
{"formula": "K3Hg2Cl7", "space_group": "I4/mmm", "property": "electric field gradients and quadrupole couplings", "method": {"name": "r²SCAN+rVV10", "program": "dft", "known_error": "These runs use's own PAW data, which differ from the ground state's."}, "notes": ["The gradients are for atoms at rest. Vzz is the tensor's principal value of largest size. A coupling is the size of eQVzz/h, for the isotope's tabulated quadrupole moment Q (Stone, IAEA, INDC(NDS)-0833, 2021). A site's number counts its element's sites in the structure's order.", "Spin–orbit coupling is left out, which can move the gradients at and beside Hg. In our tests it moved some heavy elements' by next to nothing, and Bi's in Bi₂Se₃ by over half.", "We haven't compared a gradient at Hg with measurement, so the known error doesn't cover it."], "caution": "The crystal's structure or ground state is in some doubt; see the notes after the results.", "structure": {"cell": {"a": 5.266, "c": 25.383}, "sites": [["K", "2a", 0, 0, 0], ["K", "4e", 0, 0, 0.1755], ["Hg", "4e", 0, 0, 0.3957], ["Cl", "2b", 0, 0, 0.5], ["Cl", "4e", 0, 0, 0.2955], ["Cl", "8g", 0, 0.5, 0.0963]], "relaxed_in": "r²SCAN+rVV10", "starting_structure": "a calculated one from the Alexandria database"}, "values": {"sites": {"K1": {"Vzz_1e21_V_per_m2": 0.34, "asymmetry": 0.0, "isotope": "39K", "quadrupole_coupling_size_MHz": 0.494, "highest_NQR_line_MHz": 0.247}, "K2": {"Vzz_1e21_V_per_m2": -1.0, "asymmetry": 0.0, "isotope": "39K", "quadrupole_coupling_size_MHz": 1.45, "highest_NQR_line_MHz": 0.726}, "Hg": {"Vzz_1e21_V_per_m2": -8.6, "asymmetry": 0.0, "Vzz_axis": "along c (towards a neighbouring Cl)", "isotope": "201Hg", "quadrupole_coupling_size_MHz": 80.4, "highest_NQR_line_MHz": 40.2}, "Cl1": {"Vzz_1e21_V_per_m2": 16.1, "asymmetry": 0.0, "isotope": "35Cl", "quadrupole_coupling_size_MHz": 31.9, "highest_NQR_line_MHz": 16.0}, "Cl2": {"Vzz_1e21_V_per_m2": 12.4, "asymmetry": 0.0, "isotope": "35Cl", "quadrupole_coupling_size_MHz": 24.4, "highest_NQR_line_MHz": 12.2}, "Cl3": {"Vzz_1e21_V_per_m2": 13.2, "asymmetry": 0.14, "isotope": "35Cl", "quadrupole_coupling_size_MHz": 26.2, "highest_NQR_line_MHz": 13.1}}}, "ground_state": {"method": "r²SCAN+rVV10", "program": "dft", "energy_above_hull_meV_per_atom": 62, "magnetic_order": "none"}, "notes_on_the_results": {"notes": ["The remaining notes are on the crystal's structure and ground state.", "At its size, the gap in r²SCAN+rVV10 is typically 20 to 40% too narrow, by our tests, and can be under half the real one."]}, "run_times": {"this_property": ["r²SCAN+rVV10 single point with electric field gradients (12 atoms, 100 k-points): 10 s on 4 vCPUs (Intel Xeon)."]}}